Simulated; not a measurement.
{"formula": "Cs3UF6", "space_group": "C2/m", "property": "band gap", "method": {"name": "HSE06, without phonons or spin–orbit coupling", "program": "dft", "known_error": "We have no test on such magnets, and in our tests on four magnetic dioxides of actinides HSE06 missed the measured gap by 0.3 eV on average."}, "notes": ["HSE06 with spin–orbit coupling isn't set up here for magnets.", "Spin–orbit coupling, which is left out, splits a partly filled f shell, and may change this gap markedly.", "Coordinates of k are in the reciprocal axes of the conventional cell.", "The remaining notes are on the crystal's structure and ground state.", "The ground state's moments on uranium are the spins alone, without the orbital moments that spin–orbit coupling brings. The real moments on uranium, and their order, may be quite different, or they may vanish.", "The ground state's two gaps alone don't show whether spin–orbit coupling has inverted the bands.", "r²SCAN+U can choose the wrong magnetic order, or give one to a crystal that really has none."], "caution": "The crystal's structure or ground state is in some doubt; see the notes after the results.", "structure": {"cell": {"a": 12.098, "b": 7.026, "c": 7.231, "beta": 123.91}, "sites": [["Cs", "2a", 0, 0, 0], ["Cs", "4i", 0.2456, 0, 0.7276], ["U", "2d", 0, 0.5, 0.5], ["F", "4i", 0.2879, 0, 0.1717], ["F", "8j", 0.0701, 0.2698, 0.3551]], "relaxed_in": "r²SCAN+U (U = 1 eV on uranium)", "starting_structure": "a calculated one from the Alexandria database"}, "values": {"band_gap_eV": 1.28, "gap_type": "direct", "valence_top_at": "Γ", "conduction_bottom_at": "Γ", "least_direct_gap_eV": 1.28, "band_gap_with_spin_orbit_eV": null, "sizes_of_the_largest_moments_within_atomic_spheres_μB": {"U": 2.49}}, "ground_state": {"method": "r²SCAN+U", "program": "dft", "energy_above_hull_meV_per_atom": 19, "band_gap_eV": 0.65, "band_gap_with_spin_orbit_eV": 0.39, "magnetic_order": "ferromagnetic", "kind_of_order_is_decided_in_this_method": false}, "notes_on_the_results": {"notes": ["Both edges belong to the majority spin.", "The valence bands are as high at the zone-boundary point k = (0.5, 0.5, 0), to within 0.01 eV.", "The remaining notes are on the crystal's structure and ground state.", "The magnetic order is undecided, since the lowest states are too close to rank with confidence."]}, "run_times": {"this_property": ["HSE06 single point with band energies, 2 runs (10 atoms, 3×3×3 k-mesh, bands at 6 k-points, spin-polarised): 2.3 to 3.5 min each on 16 vCPUs.", "PBEsol+U single point, 3 runs (10 atoms, 12 k-points, spin-polarised): 9 to 81 s each on 4 vCPUs (Intel Xeon), summing to 1.9 min.", "PBEsol+U search for the lowest filling of the orbitals (10 atoms, 12 k-points, spin-polarised, light settings): 44 s on 4 vCPUs (AMD EPYC).", "Together these used 1.7 vCPU-hours."]}}